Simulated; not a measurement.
{"formula": "CsBaCoF6", "space_group": "Imma", "property": "electric field gradients and quadrupole couplings", "method": {"name": "r²SCAN+U (U = 2.3 eV on Co)", "program": "dft", "known_error": "In our tests on 74 crystals, none a known magnet or with a U, 83 quadrupole couplings lay typically 10% from the measured ones, but small ones can be far off, and in four salts with nearly degenerate d orbitals Fe's Mössbauer splittings were mostly 1.6 to 3 times too large."}, "notes": ["The gradients are for atoms at rest. Vzz is the tensor's principal value of largest size. A coupling is the size of eQVzz/h, for the isotope's tabulated quadrupole moment Q (Stone, IAEA, INDC(NDS)-0833, 2021). A site's number counts its element's sites in the structure's order.", "The gradients are those of the magnetic state, whose order, uneven filling of the orbitals or slight distortion can give a site a gradient or an asymmetry that the structure's symmetry forbids. Where it makes a site's atoms differ, the largest is given. An NQR line leaves out the hyperfine field of that order, which would split it.", "The remaining notes are on the crystal's structure and ground state.", "In our tests on five chlorides and bromides, the gap in r²SCAN with a U was up to 1.5 eV too narrow. We have tested no fluoride, whose gap may be several eV too narrow.", "r²SCAN+U can choose the wrong magnetic order, or give one to a crystal that really has none."], "caution": "Some of these results are doubtful; see the notes after them.", "values": {"sites": {"Cs": {"Vzz_1e21_V_per_m2": -9.32, "asymmetry": 0.9, "isotope": "133Cs", "quadrupole_coupling_size_MHz": 0.773, "highest_NQR_line_MHz": 0.151}, "Ba": {"Vzz_1e21_V_per_m2": -10.0, "asymmetry": 0.8, "isotope": "137Ba", "quadrupole_coupling_size_MHz": 57.1, "highest_NQR_line_MHz": 31.4}, "Co": {"Vzz_1e21_V_per_m2": 19.3, "asymmetry": 0.72, "Vzz_axis": "along b", "isotope": "59Co", "quadrupole_coupling_size_MHz": 196, "highest_NQR_line_MHz": 39.8}, "F1": {"Vzz_1e21_V_per_m2": 9.07, "asymmetry": 0.09}, "F2": {"Vzz_1e21_V_per_m2": 1.06, "asymmetry": 0.32}, "F3": {"Vzz_1e21_V_per_m2": 7.91, "asymmetry": 0.02}}}, "structure": {"cell": {"a": 7.628, "b": 8.501, "c": 10.402}, "sites": [["Cs", "4e", 0, 0.25, 0.5925], ["Ba", "4a", 0, 0, 0], ["Co", "4c", 0.25, 0.25, 0.25], ["F", "4e", 0, 0.25, 0.1865], ["F", "4e", 0, 0.25, 0.8716], ["F", "16j", 0.21, 0.0903, 0.3727]], "relaxed_in": "r²SCAN+U (U = 2.3 eV on Co)", "starting_structure": "a calculated one from the Alexandria database"}, "ground_state": {"method": "r²SCAN+U", "program": "dft", "energy_above_hull_meV_per_atom": 31, "magnetic_order": "antiferromagnetic"}, "notes_on_the_results": {"notes": ["By Löwdin's projections, Co's d orbitals hold 6.71 electrons, and dxy + dx²−y² − (dxz + dyz)/2 − dz² is +0.75, with z along the axis of Vzz. These counts move charge from anions to cations, so they compare only between sites with like neighbours, and to about 0.03 electron. A positive imbalance makes Vzz more positive, but uneven p orbitals, which aren't counted, often outweigh it.", "Where the asymmetry is near 1, Vzz's sign and axis say little.", "The remaining notes are on the crystal's structure and ground state.", "The electrons with a U may settle in several states, and this is the lowest that a search found in this cell."]}, "run_times": {"this_property": ["r²SCAN+U single point with electric field gradients (18 atoms, 5×5×5 k-mesh, spin-polarised): 48 s on 16 vCPUs (Intel Xeon).", "r²SCAN+U single point (18 atoms, 5×5×5 k-mesh, spin-polarised): 35 s on 16 vCPUs (Intel Xeon).", "Together these used 22 vCPU-minutes."]}}